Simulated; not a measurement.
{"formula": "Ca3Si8P14", "space_group": "P2_1/c", "property": "point defect", "of": {"defect": "C on P's site", "site": ["P", "4e", 0.4244, 0.6795, 0.7165]}, "method": {"name": "r²SCAN supercell at one k-point, searched from several starting structures in PBEsol, corrected for its size, and set against HSE06's band edges", "program": "VASP 6.6.1, with our DFT code for the band edges and the permittivity, and pydefect 0.10.1 for the correction", "known_error": "Twenty-four acceptors' levels were 0.26 eV from measured ones on average, and mostly too deep; formation energies were 0.5 eV off for Schottky and Frenkel pairs, nearly all in halides, and a like calculation of neutral oxygen vacancies was 0.8 eV off."}, "notes": ["Only the nearest neighbours are listed, so longer bonds may be left out.", "The remaining notes are on the crystal's structure and ground state.", "The gap in r²SCAN is typically 20 to 30% too narrow, by our tests."], "caution": "Some of these results are doubtful; see the notes after them.", "structure": {"cell": {"a": 12.176, "b": 13.566, "c": 6.248, "beta": 90.85}, "sites": [["Ca", "2a", 0, 0, 0], ["Ca", "4e", 0.3322, 0.1542, 0.8254], ["Si", "4e", 0.0834, 0.1872, 0.4632], ["Si", "4e", 0.111, 0.6859, 0.0417], ["Si", "4e", 0.3476, 0.5467, 0.8833], ["Si", "4e", 0.3499, 0.6879, 0.3829], ["P", "4e", 0.141, 0.0537, 0.6422], ["P", "4e", 0.1458, 0.1786, 0.129], ["P", "4e", 0.1628, 0.5471, 0.8732], ["P", "4e", 0.167, 0.6736, 0.3871], ["P", "4e", 0.4088, 0.1031, 0.2876], ["P", "4e", 0.4174, 0.5535, 0.2241], ["P", "4e", 0.4244, 0.6795, 0.7165]], "relaxed_in": "r²SCAN", "starting_structure": "a calculated one from the Materials Project"}, "values": {"host_band_gap_eV": 1.53, "stable_charges": [0, -1], "transition_levels": [{"charges": "0/-1", "above_valence_band_eV": 0.04, "below_conduction_band_eV": 1.49, "kind": "shallow acceptor"}], "formation_energy_with_fermi_level_at_valence_band_top_eV": {"0": 2.03, "-1": 2.06}, "formation_energy_with_fermi_level_in_mid_gap_eV": 1.3, "growth_for_these_energies": {"favours_the_defect": "most", "chemical_potentials_from_elements_at_0_K_eV": {"C": -0.24, "P": -0.07}, "in_equilibrium_with": ["solid Ca₃Si₂P₄ from the Materials Project", "solid SiC from the Materials Project", "solid CaP₃ from the Materials Project"]}}, "ground_state": {"method": "r²SCAN", "program": "our DFT code", "energy_above_hull_meV_per_atom": 0, "magnetic_order": "none"}, "notes_on_the_results": {"notes": ["Charges from +1 to −1 were calculated, in a supercell of 100 atoms whose images lie 12.5 Å apart. There, at one mean-value k-point, away from Γ, VASP relaxed ten defect structures with PBEsol, and then, with r²SCAN, the best at each charge that the defect held. A relaxation stops, often at its first step in the second functional, once it is predicted to gain under 4 meV more in the first or 8 meV in the second, and that gain is counted. One that runs out of steps may have up to 50 meV left. The size correction (after Kumagai and Oba) uses a static permittivity of 13.0 to 14.6 by axis. Of three sites it is on the one that is lowest at a charge of −1, by 0.43 and 1.55 eV in PBEsol. Its other charges were started only there, and on another site its levels may differ. Of the seven sites that P has, only three were calculated.", "Aligned by the mean electrostatic potential, HSE06's valence-band top lies 0.27 eV below r²SCAN's, and its conduction-band bottom 0.12 eV above r²SCAN's, whose gap is 1.13 eV with the supercell's settings. Unless it is said below, a deep level stays put while those edges move, so its depth changes by that edge's shift.", "The level (0/−1) is shallow: no deeper state of its hole was found by a search that began in PBEsol, and a hydrogen-like model with a calculated band mass of 0.48 free-electron masses binds it by roughly 0.035 eV.", "At a charge of −1, it has 3 Si at 1.87 Å, where P had 3 Si at 2.27 Å, and lies 0.3 Å off the site.", "These numbers aren't settled, and are only for information. With the Fermi level at the valence-band top, the formation energy came out at 4.92 eV at a charge of +1."]}, "run_times": {"this_property": ["Our DFT code, r²SCAN single point (50 atoms, 12 k-points): 9 s on 16 vCPUs (AMD EPYC).", "Our DFT code, HSE06 single point with band energies (50 atoms, 6 k-points, bands at 4 k-points): 3.7 min on 32 vCPUs (AMD EPYC).", "Our DFT code, r²SCAN single point with band energies (50 atoms, 45 k-points, bands at 4 k-points): 20 s on 16 vCPUs (AMD EPYC).", "Our DFT code, r²SCAN DFPT Γ-point phonons, permittivity and Born charges with their ground state (50 atoms, 20 k-points, further k-points of its own for the field's response): 7.1 min on 16 vCPUs (AMD EPYC).", "pydefect, finite-size charge corrections, 9 runs: 2 to 3 s each on 4 vCPUs, summing to 23 s.", "Its runs, timed or not, include those on the perfect crystal, and any on an element, but not those behind its hull of competing phases."]}}